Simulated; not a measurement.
{"formula": "U2SbN2", "space_group": "I4/mmm", "property": "surface energy and work function", "of": {"face": "(1 0 1)", "termination": "half a plane of Sb, with N at 0.93 Å beneath it as cut"}, "method": {"name": "r²SCAN on a slab", "program": "dft", "known_error": "In our r²SCAN tests on four faces of Fe and Ni, work functions were 0.25 to 1.0 eV too low, and Fe's mean surface energy matched measurement; other magnets' are untested."}, "notes": ["The slab was started in the crystal's magnetic order, and no other was tried at the face.", "Its f electrons can settle in other orbitals than the crystal's, which isn't checked directly. In our tests that moved a metal's surface energy by about 0.1 J/m², and made an oxide's far too high.", "The surface stress is rough: in our test on one face of a metal, it went from 0.8 to 1.9 N/m with the mesh and the thickness.", "The moments are sizes, for each element's outermost atoms, however deep those lie. Each is within a sphere whose radius is about 0.4 of its atom's shortest bond, so a change in that bond at the face changes the value by that alone.", "The cut leaves half of one plane on each side, and a face that ends in a whole plane can have very different values.", "The cut breaks 15.8 U–Sb (3.36 to 3.40 Å), 7.9 U–N (2.26 Å) and 7.9 U–U (3.56 to 3.59 Å) bonds per nm², for the two new faces together.", "The slab is bare and stoichiometric. A learned potential (PET-OMat) chose its cut and starting positions, from which r²SCAN relaxed it. A reconstruction may have been missed, and no other thickness was tried.", "The values leave out spin–orbit coupling.", "The remaining notes are on the crystal's structure and ground state.", "A partly filled 5f shell has several states in r²SCAN, and a calculation can end in one that is up to 0.1 eV per atom above the lowest, with another gap and another ranking of the magnetic orders. In our tests, r²SCAN's volumes for metals with moments on uranium ran from 4% too small to 7% too large. In our tests against measurement, r²SCAN bound U₂N₃ too strongly, by 0.12 to 0.15 eV per atom, though it had UN's formation energy right.", "DFT can miss strong correlation in the 5f bands of uranium, so the real states at the Fermi level may be quite different.", "r²SCAN can give a metal moments that are too large, or that the real one lacks, and can choose the wrong order."], "caution": "The crystal's structure or ground state is in some doubt; see the notes after the results.", "structure": {"cell": {"a": 3.897, "c": 12.39}, "sites": [["U", "4e", 0, 0, 0.3419], ["Sb", "2a", 0, 0, 0], ["N", "4d", 0, 0.5, 0.25]], "relaxed_in": "r²SCAN", "starting_structure": "a measured one from the Crystallography Open Database", "slab": {"atoms": 30, "thickness_A": 11.2, "surface_cell": {"a": 6.79, "b": 7.8, "gamma": 106.9}}}, "values": {"surface_energy_J_per_m2": 1.25, "work_function_eV": 4.28, "tensile_surface_stress_averaged_over_directions_N_per_m": 0.1, "outer_atoms_move_out_from_slab_middle_A": {"Sb": -0.29}, "moment_within_spheres_of_topmost_atoms_μB": {"U": 1.32}, "their_moment_within_spheres_in_the_crystal_μB": {"U": 1.37}}, "ground_state": {"method": "r²SCAN", "program": "dft", "energy_above_hull_meV_per_atom": 0, "magnetic_order": "ferromagnetic"}, "notes_on_the_results": {"notes": ["Another cut of this face gives 1.21 J/m².", "The remaining notes are on the crystal's structure and ground state.", "The ground state's moments on uranium are the spins alone, without the orbital moments that spin–orbit coupling brings. The real moments on uranium, and their order, may be quite different, and in many such metals they vanish.", "A distortion to a lower symmetry strains the crystal by up to 0.8%, which is averaged out in the structure that is given.", "Spin–orbit coupling takes the ground state's density of states at the Fermi level from 0.47 to 0.67 per eV per atom. So large a change may come from a sharp peak, and is then unreliable."]}, "run_times": {"this_property": ["The learned potential PET-OMat, first guess at the structure, which DFT may not use (5 atoms): 7 s on 4 vCPUs (AMD EPYC).", "The learned potential PET-OMat, screening and relaxations of candidate slabs, 3 runs (at most 96 atoms): from 26 s (1 face) to 2.2 min (12 faces) on 16 vCPUs, summing to 3.2 min.", "r²SCAN relaxation in a fixed cell, 4 runs (spin-polarised, cell with vacuum): from 56 s (20 atoms, 49 k-points, 5 steps) to 3.2 min (30 atoms, 30 k-points, 6 steps) on 16 vCPUs, summing to 7.6 min.", "r²SCAN single point, 8 runs (spin-polarised): from 44 s (10 atoms, 1,100 k-points) to 2.4 min (30 atoms, 56 k-points, cell with vacuum) on 16 vCPUs, summing to 11 min.", "Together these used 5.9 vCPU-hours.", "These runs were for 4 cuts of its faces together."]}}